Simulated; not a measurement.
{"formula": "Ra2Cu2VF12", "space_group": "P-1", "property": "refractive index and optical absorption", "method": {"name": "r²SCAN+U by independent particles, moved to HSE06's gap, without excitons, local fields, phonons or spin–orbit coupling", "program": "dft", "known_error": "We have no test on magnets, and in our tests on 54 other crystals with direct gaps over 1.2 eV, it missed the refractive index measured below the gap by 3% on average."}, "notes": ["The onsets share the error of HSE06's gap. In our tests on 44 magnetic insulators of 3d metals, HSE06 missed the measured gap, mostly an edge of absorption, by 0.7 eV on average, and was usually too wide.", "The remaining notes are on the crystal's structure and ground state.", "Nearly all the compounds of Ra from which the hull is built are copies of like elements' compounds, so a missing competing phase is likelier than usual.", "r²SCAN+U can choose the wrong magnetic order, or give one to a crystal that really has none."], "caution": "Some of these results are doubtful; see the notes after them.", "structure": {"cell": {"a": 5.359, "b": 7.202, "c": 7.44, "alpha": 65.14, "beta": 69.91, "gamma": 71.41}, "sites": [["Ra", "2i", 0.2203, 0.2901, 0.2849], ["Cu", "2i", 0.4508, 0.7151, 0.33], ["V", "1a", 0, 0, 0], ["F", "2i", 0.0387, 0.7442, 0.9959], ["F", "2i", 0.0995, 0.8816, 0.2521], ["F", "2i", 0.2367, 0.4503, 0.5617], ["F", "2i", 0.3248, 0.846, 0.5269], ["F", "2i", 0.3617, 1.0043, 0.8613], ["F", "2i", 0.4581, 0.4116, 0.8629]], "relaxed_in": "r²SCAN+U (U = 1 eV on V)", "starting_structure": "a guess, made by putting other elements into another crystal's structure, with its cell estimated from like compounds, by learned potentials and a fit to DFT's volumes"}, "values": {"refractive_index_at_long_wavelengths": 1.63, "electronic_permittivity": 2.65, "refractive_index_at_589_nm": 1.66, "refractive_index_at_589_nm_by_polarisation": {"at 39° from c": 1.63, "at 37° from b": 1.64, "at 37° from a": 1.72}, "birefringence_at_long_wavelengths": 0.055, "birefringence_at_589_nm": 0.096, "abbe_number": 17, "onset_of_direct_absorption_at_1_per_μm_eV": 3.25, "onset_above_band_gap_eV": 0.0, "onset_of_direct_absorption_at_10_per_μm_eV": 3.29, "direct_absorption_at_589_nm_per_μm": 0, "efficiency_of_an_ideal_solar_cell_0.5_μm_thick_by_direct_absorption_percent": 1.4}, "ground_state": {"method": "r²SCAN+U", "program": "dft", "energy_above_hull_meV_per_atom": 2, "magnetic_order": "antiferromagnetic", "kind_of_order_is_decided_in_this_method": false}, "notes_on_the_results": {"notes": ["Every transition is moved up by 2.30 eV, which makes the least direct gap 3.25 eV, as in HSE06. That is also its band gap.", "The transition across r²SCAN+U's least direct gap is forbidden or nearly so: its Kane energy 2|p|²/m is under 0.01 eV. No transition at that point up to 3.0 eV higher has a mean Kane energy of 1 eV. But absorption is strong just above that gap, so the transition across the least direct gap doesn't describe the edge.", "Some polarisation reaches 1 per μm at 3.25 eV, and each has done so by 4.22 eV. But they don't all reach it at once until 4.81 eV.", "Up to 10 eV, the mean ε₂, smoothed by 0.1 eV, has peaks of 1.8 at 3.3 eV, 0.26 at 4.2 eV, 0.49 at 5.0 eV and 2.0 at 7.5 eV.", "The shift exceeds the gap that it corrects, so the strength of the absorption near the edge is uncertain. Where that absorption is strong, the index is uncertain too, even at long wavelengths. In a magnet one shift for all transitions is crude, and those within an ion's own shell, which colour many such crystals, are missing.", "The remaining notes are on the crystal's structure and ground state.", "The magnetic order is undecided, since the lowest states are too close to rank with confidence.", "The crystal has moments on Cu, which has no U, and in our tests on such compounds the gap in r²SCAN+U was typically a third of HSE06's."]}, "run_times": {"this_property": ["HSE06 single point with band energies (34 atoms, 12 k-points, bands at 3 k-points, spin-polarised): 48 s on 32 vCPUs (AMD EPYC).", "r²SCAN+U single point with independent-particle optics, 2 runs (34 atoms, 96 k-points, spin-polarised): 3.8 min (1 k-point for the optics, 74 empty bands) and 92 min (132 empty bands, k·p interpolation between the k-points) on 16 vCPUs (AMD EPYC).", "Together these used 26 vCPU-hours."]}}